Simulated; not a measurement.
{"formula": "K2NiWO2(PO4)2", "space_group": "P4_12_12", "property": "magnetic ground state among collinear orders", "method": {"name": "r²SCAN+U (U = 2.4 eV on Ni and 3 eV on W)", "program": "dft", "known_error": "On oxides and halides with a U in our tests, it told rightly whether a magnet has a net moment or is an antiferromagnet in 158 of 184, missed measured ordered moments by 0.3 μB on average, and gave an order to 10 of 11 that really have none. Its competing phases and elements may have used any of our builds. Put on one zero, their energies agreed within 0.13 meV per atom in nine of ten, but about one magnetic run in fifty ended in another state."}, "notes": ["The moments are spins alone, and a site's is that within a sphere whose radius is about 0.4 of its atom's shortest bond.", "The values with spin–orbit coupling rest on a further run, with no atom moved and the spins started along c. All the others leave it out.", "In our tests on oxides of divalent Mn or Ni, the gap in r²SCAN with a U was mostly too narrow, by up to 1.8 eV."], "caution": "Some of these results are doubtful; see the notes after them.", "structure": {"cell": {"a": 9.177, "c": 10.706}, "sites": [["K", "8b", -0.0016, 0.2854, 0.2123], ["Ni", "4a", 0.8632, 0.8632, 0], ["W", "4a", 0.3906, 0.3906, 0], ["P", "8b", 0.1699, 0.6782, 0.0027], ["O", "8b", 0.0082, 0.0442, 0.6319], ["O", "8b", 0.0067, 0.6834, 0.9834], ["O", "8b", 0.0161, 0.2811, 0.778], ["O", "8b", 0.2189, 0.7623, 0.1212], ["O", "8b", 0.2393, 0.2466, 0.6413]], "relaxed_in": "r²SCAN+U (U = 2.4 eV on Ni and 3 eV on W)", "starting_structure": "a measured one from the Crystallography Open Database"}, "values": {"magnetic_order": "ferromagnetic", "kind_of_order_is_decided_in_this_method": false, "net_moment_μB_per_formula_unit": 2.0, "magnetisation_T": 0.1, "site_moments_μB": {"Ni": 1.73}, "with_spin_orbit": {"sizes_of_spin_moments_μB": {"Ni": 1.72}, "net_spin_moment_μB_per_formula_unit": 2.0}, "without_it_on_the_same_k_points": {"sizes_of_spin_moments_μB": {"Ni": 1.73}, "net_spin_moment_μB_per_formula_unit": 2.0}, "list_of_orders": [{"order": "parallel spins", "energy_meV_per_magnetic_atom": 0}, {"order": "spins opposed in half of the Ni–Ni pairs at 5.70 Å and none at 6.42 Å", "energy_meV_per_magnetic_atom": 0.0}, {"order": "spins opposed in all of the Ni–Ni pairs at 5.70 Å and none at 6.42 Å", "energy_meV_per_magnetic_atom": 0.0}, {"order": "spins opposed in 1/4 of the Ni–Ni pairs at 5.70 Å and half at 6.42 Å", "energy_meV_per_magnetic_atom": 0.1}]}, "ground_state": {"method": "r²SCAN+U", "program": "dft", "energy_above_hull_meV_per_atom": 0}, "notes_on_the_results": {"notes": ["By their coarse meshes of k-points, the list's energies can be several meV off.", "The lowest orders that were compared lie within 1 meV per magnetic atom of each other, so in this method the crystal would order only below about 10 K, if at all, unless other pairs of spins couple more strongly.", "The magnetic order is undecided, since the lowest states are too close to rank with confidence. One of them has opposed spins and no net moment, and the values are for another.", "This is the lowest state found from eight collinear starts. The list's distances and energies, per Ni, are from rougher runs with fewer k-points, on the structure relaxed from parallel spins. In the rougher runs, an opposed order at +0.3 meV per Ni has a gap in r²SCAN+U that is 0.06 eV wider than parallel spins'. The list leaves out further states, from +0.1 up."]}}